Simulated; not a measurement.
{"series": "2 H at the O vacancy of amorphous Al₂O₃ in a stack of amorphous Al₂O₃ on amorphous InGaZnO₄, by its depth at interface 1, amorphous InGaZnO₄ under amorphous Al₂O₃", "what_changes": "its depth, and with it the local bonds and strain, which differ from site to site", "about": "These values are gathered from the members' own records, and the series may have further members that aren't given here. A pair of members is compared in the methods that have both. The methods disagree on it if two put it in opposite orders, each by more than any stated margin, and it's otherwise too close to tell if one is within that margin. Signs are counted likewise. A percentage is null where the mean size is within the margin. Agreement between methods doesn't show that they're right.", "quantities": [{"quantity": "the binding energy against the free atoms or radicals, in eV, with the Fermi level at mid-gap in amorphous InGaZnO₄", "methods_and_checks": ["Plane-wave PAW DFT, with waves that fade out about a cutoff of 510 eV and end at 561, the one k-point (¼, ¼, ¼) and 0.01 eV of Gaussian smearing. The meta-GGA r²SCAN and the screened hybrid HSE06 each relaxed all the atoms, at a fixed lattice. The learned potential PET-MAD proposed the forms. Each defect is in its lowest held charge, and a group such as OH is whole unless a note says otherwise. A layer's band edges are calculated apart, in the same functional on a k-mesh, and lined up by the potential at its inner atoms. They are the bulk material's, and lack a thin layer's confinement, though a monolayer's are those of the lone sheet. A crystal's have r²SCAN's shift from spin–orbit coupling, which nothing else has, and a glass's lie in the tails of its bands. Against 10 measured activation energies of H₂'s reaction with dangling bonds and of the H's loss, with zero-point terms, HSE06 was 0.35 eV off on average (16% of their size). That missed our marks, but beat predicting no change between like cases. The others' mean misses were: HISS 0.36 eV (17%), r²SCAN 0.39 eV (18%). At the Si and Ge of a channel, its barriers counted from H₂ in the gas were on average 0.33 eV too low (21%), and its energies to free an H atom 0.48 eV too high (18%). Some of the measured barriers count from H₂ dissolved in the oxide, which could move that first error by 0.1 eV (6%) either way. Those are all in Si, SiGe, SiC or SiO₂, and no other material's, passivant's or step's energy was checked. r²SCAN's anharmonic X–H stretches were on average 2.6% from 12 measured ones, some of them on free surfaces. That failed our check, as it did no better between like cases than predicting no change. Against 10 measured levels of dangling bonds at Si and SiC under SiO₂, HSE06 was 0.58 eV off on average (28% of the gap). That failed our check, as it did no better between like cases than predicting no change. On Si its +1/0 levels were on average 0.31 eV too low (28%), and its 0/−1 levels 0.13 eV too high (12%). On SiC those of a C adatom over a second-layer C, which may not be the measured centre, were 2.01 eV too high (62%). Against 46 measured levels of main-group defects in bulk crystals, placed in the middle of such stacks' channels, HSE06 gave a value for 43, and was 0.13 eV off on average (7% of the gap). That missed our marks, but beat predicting no change between like cases. Against 24 measured levels of transition metals placed likewise, HSE06 was 0.18 eV off on average (13% of the gap). That passed our check. Against 9 measured levels in insulators, which are less surely assigned, HSE06 gave a value for 7, and was 0.54 eV off on average (8% of the insulator's calculated gap), mostly too low. That missed our marks, but beat predicting no change between like cases. Against 36 measured valence offsets at insulators, HSE06 was 0.73 eV off on average (36% of their size), mostly too low. That missed our marks, but beat predicting no change between like cases. HSE06's isotropic hyperfine couplings were a median of 22% from 9 measured ones. That missed our marks, but beat predicting no change between like cases. For amorphous Al₂O₃ on amorphous InGaZnO₄, the HSE06 barrier for holes from amorphous InGaZnO₄ into amorphous Al₂O₃, as a mean over its interfaces, is 1.21 eV (127%) under one laboratory's measurement, and has the opposite sign, so which side's band edge is the higher is probably wrong here."], "members": [{"member": "at a depth of 0.6 Å (O134, which was bonded to three Al)", "note": "At mid-gap HSE06 has the charge +2 when bare, and +4 with the passivant. In HSE06's charge +4 the passivant has left the vacancy's neighbours, and bonds only to O239 and O112. That charge's energies and levels are those of the open vacancy with the passivant beside it. With the passivant: In charge +4 the atoms ended in different forms in HSE06 and r²SCAN, so part of their difference is one of structure.", "HSE06": 6.73, "HISS": 6.9, "r²SCAN": 6.11}, {"member": "at a depth of 1.2 Å (O101, which was bonded to two Al and one Ga)", "note": "At mid-gap HSE06 has the charge +2 when bare, and +4 with the passivant. Bare: In HSE06's charge +2, +1 and 0 the atoms that have moved or rebonded reach nearly or right across the cell, so that form may need its own periodic images. In HSE06's charge +4 the passivant has left the vacancy's neighbours, and bonds only to O70 and O246. That charge's energies and levels are those of the open vacancy with the passivant beside it. In HSE06's charge +3 the passivant has left the vacancy's neighbours, and bonds only to O70 and O246. That charge's energies and levels are those of the open vacancy with the passivant beside it. In HSE06's charge +2 the passivant has left the vacancy's neighbours, and bonds only to O70 and O193. That charge's energies and levels are those of the open vacancy with the passivant beside it. Bare: In HSE06 charge +2 lies 0.25 eV lower, by its relaxation alone, once the defect has moved to a site nearby, which isn't counted here. Bare: In HSE06 these atoms have left their sites in the clean stack, by up to 1.8 Å: in charge +2, +1 and 0, Al178. The energies and levels of such a charge include that rearrangement. Bare: In charge +2 the atoms ended in different forms in HSE06 and r²SCAN, so part of their difference is one of structure. Bare: In HSE06's charge +2, +1 and 0 the stack has rebonded well beyond the defect, and an atom over 5 Å away has moved by over 1 Å. Its energy and levels include that rearrangement. With the passivant: In HSE06 these atoms have left their sites in the clean stack, by up to 1.9 Å: in charge +4, Ga14 and Al178; in charge +3 and +2, Al178 and O246. The energies and levels of such a charge include that rearrangement. With the passivant: In charge +2 the atoms ended in different forms in HSE06 and r²SCAN, so part of their difference is one of structure. With the passivant: In HSE06's charge +4, +3 and +2 the stack has rebonded well beyond the defect, and an atom over 5 Å away has moved by over 1 Å. Its energy and levels include that rearrangement. ", "HSE06": 7.01, "HISS": 7.06, "r²SCAN": 6.37}, {"member": "at a depth of 2.0 Å (O122, which was bonded to two Al and one In)", "note": "At mid-gap HSE06 has the charge +2 when bare, and +4 with the passivant. In HSE06's charge +4 the passivant has left the vacancy's neighbours, and bonds only to O199. That charge's energies and levels are those of the open vacancy with the passivant beside it. Bare: In charge +2 the atoms ended in different forms in HSE06 and r²SCAN, so part of their difference is one of structure. With the passivant: In HSE06's charge +4 the stack has rebonded well beyond the defect, and an atom over 5 Å away has moved by over 1 Å. Its energy and levels include that rearrangement. With the passivant: In HSE06 the far atoms' potential fits the model of charge +4 poorly, so its correction is less sure.", "HSE06": 7.71, "HISS": 7.88, "r²SCAN": 6.94}, {"member": "at a depth of 5.1 Å (O79, which was bonded to four Al)", "note": "At mid-gap HSE06 has the charge +2 when bare, and +4 with the passivant. In HSE06's charge +4 the passivant has left the vacancy's neighbours, and bonds only to O71 and O212. That charge's energies and levels are those of the open vacancy with the passivant beside it. Bare: In r²SCAN charge +2 lies 0.55 eV lower, by its relaxation alone, once the defect has moved to a site nearby, which isn't counted here.", "HSE06": 7.33, "HISS": 7.53, "r²SCAN": 6.76}], "agreement": {"margin": 0.05, "all methods": {"on_each_member's_sign": {"agree": 4, "disagree": 0}, "on_each_pair's_order": {"agree": 6, "disagree": 0}}, "HISS against HSE06": {"on_each_member's_sign": {"agree": 4, "disagree": 0}, "on_each_pair's_order": {"agree": 6, "disagree": 0}, "mean_difference": 0.147, "mean_absolute_difference_as_percent_of_the_mean_size": 2.1, "mean_absolute_difference_in_changes_between_members_as_percent_of_their_mean_size": 13.8}, "r²SCAN against HSE06": {"on_each_member's_sign": {"agree": 4, "disagree": 0}, "on_each_pair's_order": {"agree": 6, "disagree": 0}, "mean_difference": -0.65, "mean_absolute_difference_as_percent_of_the_mean_size": 9.0, "mean_absolute_difference_in_changes_between_members_as_percent_of_their_mean_size": 19.0}}}, {"quantity": "the energy that passivation takes up, in eV, with atoms exchanged with their elements and the Fermi level at mid-gap in amorphous InGaZnO₄"}, {"quantity": "the level +4/+2 with the passivant, in eV over the valence edge of amorphous InGaZnO₄", "methods_and_checks": ["Plane-wave PAW DFT, with waves that fade out about a cutoff of 510 eV and end at 561, the one k-point (¼, ¼, ¼) and 0.01 eV of Gaussian smearing. The meta-GGA r²SCAN and the screened hybrid HSE06 each relaxed all the atoms, at a fixed lattice. The learned potential PET-MAD proposed the forms. Each defect is in its lowest held charge, and a group such as OH is whole unless a note says otherwise. A layer's band edges are calculated apart, in the same functional on a k-mesh, and lined up by the potential at its inner atoms. They are the bulk material's, and lack a thin layer's confinement, though a monolayer's are those of the lone sheet. A crystal's have r²SCAN's shift from spin–orbit coupling, which nothing else has, and a glass's lie in the tails of its bands. Against 10 measured activation energies of H₂'s reaction with dangling bonds and of the H's loss, with zero-point terms, HSE06 was 0.35 eV off on average (16% of their size). That missed our marks, but beat predicting no change between like cases. The others' mean misses were: HISS 0.36 eV (17%), r²SCAN 0.39 eV (18%). At the Si and Ge of a channel, its barriers counted from H₂ in the gas were on average 0.33 eV too low (21%), and its energies to free an H atom 0.48 eV too high (18%). Some of the measured barriers count from H₂ dissolved in the oxide, which could move that first error by 0.1 eV (6%) either way. Those are all in Si, SiGe, SiC or SiO₂, and no other material's, passivant's or step's energy was checked. r²SCAN's anharmonic X–H stretches were on average 2.6% from 12 measured ones, some of them on free surfaces. That failed our check, as it did no better between like cases than predicting no change. Against 10 measured levels of dangling bonds at Si and SiC under SiO₂, HSE06 was 0.58 eV off on average (28% of the gap). That failed our check, as it did no better between like cases than predicting no change. On Si its +1/0 levels were on average 0.31 eV too low (28%), and its 0/−1 levels 0.13 eV too high (12%). On SiC those of a C adatom over a second-layer C, which may not be the measured centre, were 2.01 eV too high (62%). Against 46 measured levels of main-group defects in bulk crystals, placed in the middle of such stacks' channels, HSE06 gave a value for 43, and was 0.13 eV off on average (7% of the gap). That missed our marks, but beat predicting no change between like cases. Against 24 measured levels of transition metals placed likewise, HSE06 was 0.18 eV off on average (13% of the gap). That passed our check. Against 9 measured levels in insulators, which are less surely assigned, HSE06 gave a value for 7, and was 0.54 eV off on average (8% of the insulator's calculated gap), mostly too low. That missed our marks, but beat predicting no change between like cases. Against 36 measured valence offsets at insulators, HSE06 was 0.73 eV off on average (36% of their size), mostly too low. That missed our marks, but beat predicting no change between like cases. HSE06's isotropic hyperfine couplings were a median of 22% from 9 measured ones. That missed our marks, but beat predicting no change between like cases. For amorphous Al₂O₃ on amorphous InGaZnO₄, the HSE06 barrier for holes from amorphous InGaZnO₄ into amorphous Al₂O₃, as a mean over its interfaces, is 1.21 eV (127%) under one laboratory's measurement, and has the opposite sign, so which side's band edge is the higher is probably wrong here."], "members": [{"member": "at a depth of 0.6 Å (O134, which was bonded to three Al)", "note": "In HSE06's charge +4 the passivant has left the vacancy's neighbours, and bonds only to O239 and O112. That charge's energies and levels are those of the open vacancy with the passivant beside it. With the passivant: In charge +4 the atoms ended in different forms in HSE06 and r²SCAN, so part of their difference is one of structure.", "HSE06": 2.48, "HISS": 3.03, "TASK": 1.52, "r²SCAN": 1.52}, {"member": "at a depth of 1.2 Å (O101, which was bonded to two Al and one Ga)", "note": "In HSE06's charge +4 the passivant has left the vacancy's neighbours, and bonds only to O70 and O246. That charge's energies and levels are those of the open vacancy with the passivant beside it. In HSE06's charge +3 the passivant has left the vacancy's neighbours, and bonds only to O70 and O246. That charge's energies and levels are those of the open vacancy with the passivant beside it. In HSE06's charge +2 the passivant has left the vacancy's neighbours, and bonds only to O70 and O193. That charge's energies and levels are those of the open vacancy with the passivant beside it. Bare: In HSE06 charge +2 lies 0.25 eV lower, by its relaxation alone, once the defect has moved to a site nearby, which isn't counted here. Bare: In HSE06 these atoms have left their sites in the clean stack, by up to 1.8 Å: in charge +2, +1 and 0, Al178. The energies and levels of such a charge include that rearrangement. Bare: In charge +2 the atoms ended in different forms in HSE06 and r²SCAN, so part of their difference is one of structure. Bare: In HSE06's charge +2, +1 and 0 the stack has rebonded well beyond the defect, and an atom over 5 Å away has moved by over 1 Å. Its energy and levels include that rearrangement. With the passivant: In HSE06 these atoms have left their sites in the clean stack, by up to 1.9 Å: in charge +4, Ga14 and Al178; in charge +3 and +2, Al178 and O246. The energies and levels of such a charge include that rearrangement. With the passivant: In charge +2 the atoms ended in different forms in HSE06 and r²SCAN, so part of their difference is one of structure. With the passivant: In HSE06's charge +4, +3 and +2 the stack has rebonded well beyond the defect, and an atom over 5 Å away has moved by over 1 Å. Its energy and levels include that rearrangement. ", "HSE06": 2.53, "HISS": 3.05, "TASK": 1.82, "r²SCAN": 1.65}, {"member": "at a depth of 2.0 Å (O122, which was bonded to two Al and one In)", "note": "In HSE06's charge +4 the passivant has left the vacancy's neighbours, and bonds only to O199. That charge's energies and levels are those of the open vacancy with the passivant beside it. Bare: In charge +2 the atoms ended in different forms in HSE06 and r²SCAN, so part of their difference is one of structure. With the passivant: In HSE06's charge +4 the stack has rebonded well beyond the defect, and an atom over 5 Å away has moved by over 1 Å. Its energy and levels include that rearrangement. With the passivant: In HSE06 the far atoms' potential fits the model of charge +4 poorly, so its correction is less sure.", "HISS": 2.96, "r²SCAN": 1.41}, {"member": "at a depth of 5.1 Å (O79, which was bonded to four Al)", "note": "In HSE06's charge +4 the passivant has left the vacancy's neighbours, and bonds only to O71 and O212. That charge's energies and levels are those of the open vacancy with the passivant beside it. Bare: In r²SCAN charge +2 lies 0.55 eV lower, by its relaxation alone, once the defect has moved to a site nearby, which isn't counted here.", "HSE06": 2.19, "HISS": 2.72, "TASK": 1.24, "r²SCAN": 1.25}]}]}